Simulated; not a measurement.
{"formula": "NpFe2Si2", "space_group": "I4/mmm", "property": "electric field gradients and quadrupole couplings", "method": {"name": "r²SCAN", "program": "dft", "known_error": "In our tests on 74 crystals, none a known magnet or with a U, 83 quadrupole couplings lay typically 10% from the measured ones, but small ones can be far off, and in four salts with nearly degenerate d orbitals Fe's Mössbauer splittings were mostly 1.6 to 3 times too large."}, "notes": ["The gradients are for atoms at rest. Vzz is the tensor's principal value of largest size.", "Spin–orbit coupling is left out, which can move the gradients at and beside Np. In our tests it moved some heavy elements' by next to nothing, and Bi's in Bi₂Se₃ by over half.", "The gradients are those of the magnetic state, whose order, uneven filling of the orbitals or slight distortion can give a site a gradient or an asymmetry that the structure's symmetry forbids. Where it makes a site's atoms differ, the largest is given.", "The remaining notes are on the crystal's structure and ground state.", "A partly filled 5f shell has several states in r²SCAN, and a calculation can end in one that is up to 0.1 eV per atom above the lowest, with another gap and another ranking of the magnetic orders. In our tests, r²SCAN's volumes for metals with moments on uranium, plutonium or americium ran from 6% too small to 15% too large.", "The ground state's moments on neptunium are the spins alone, without the orbital moments that spin–orbit coupling brings. The real moments on neptunium, and their order, may be quite different, and in many such metals they vanish.", "DFT can miss strong correlation in the 5f bands of neptunium, so the real states at the Fermi level may be quite different.", "r²SCAN can give a metal moments that are too large, or that the real one lacks, and can choose the wrong order."], "caution": "Some of these results are doubtful; see the notes after them.", "values": {"sites": {"Np": {"Vzz_1e21_V_per_m2": null}, "Fe": {"Vzz_1e21_V_per_m2": -1.42, "asymmetry": 0.24, "Vzz_axis": "at 65° to its shortest bond (to Si)"}, "Si": {"Vzz_1e21_V_per_m2": 2.64, "asymmetry": 0.29}}}, "structure": {"cell": {"a": 4.006, "c": 9.79}, "sites": [["Np", "2a", 0, 0, 0], ["Fe", "4d", 0, 0.5, 0.25], ["Si", "4e", 0, 0, 0.3745]], "relaxed_in": "r²SCAN", "starting_structure": "a calculated one from the Materials Project"}, "ground_state": {"method": "r²SCAN", "program": "dft", "energy_above_hull_meV_per_atom": 0, "magnetic_order": "antiferromagnetic"}, "notes_on_the_results": {"notes": ["In 10²¹ V/m², Vzz comes out as −14.2 (asymmetry 0.15) at Np. That isn't given as a value, since the f shell may be partly filled, and this calculation can't be relied on for which of its orbitals are filled.", "By Löwdin's projections, Fe's d orbitals hold 6.82 electrons, and dxy + dx²−y² − (dxz + dyz)/2 − dz² is −0.08, with z along the axis of Vzz. These counts move charge from anions to cations, so they compare only between sites with like neighbours, and to about 0.03 electron. A positive imbalance makes Vzz more positive, but uneven p orbitals, which aren't counted, often outweigh it.", "At Si, a coarser mesh of k-points may change the gradient by up to a quarter, or by 0.04 × 10²¹ V/m² where it is small.", "The remaining notes are on the crystal's structure and ground state.", "In its magnetic order, a distortion strains the crystal by up to 1.3% and shifts atoms by up to 0.02 Å, which is averaged out in the structure that is given.", "Spin–orbit coupling takes the ground state's density of states at the Fermi level from 0.44 to 0.54 per eV per atom."]}, "run_times": {"this_property": ["r²SCAN single point with electric field gradients, 2 runs (10 atoms, spin-polarised): 2.5 min (1,320 k-points) and 4.5 min (2,400 k-points) on 16 vCPUs (AMD EPYC).", "r²SCAN single point (10 atoms, 576 k-points, spin-polarised): 89 s on 16 vCPUs (AMD EPYC).", "Together these used 2.3 vCPU-hours."]}}